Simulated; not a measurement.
{"material": "amorphous Ge₁₇Ag₁₀S₇₃", "nominal_atomic_percent": {"Ag": 10.0, "Ge": 17.0, "S": 73.0}, "how_its_cells_were_made": "The learned potential PET-MAD-S 1.6 cooled 6 melts of about 100 atoms (starting temperature 1100 to 1600 K) at 12 to 17 K/ps, under 1 GPa and with its pressure corrected to DFT's, to 45% of their starting temperature, and then to 300 K in a few ps. VASP, in r²SCAN+rVV10 without spin, then relaxed each glass's atoms and volume at 0 K. The melts were cooled under a load, which was chosen to bring six trial glasses near their measured densities. So fast a quench leaves more disorder than a real glass has, and the composition may really crystallise or unmix.", "cell": "Number 3 of 6. One cell's values scatter about the glass's.", "atoms_in_the_cell": {"Ag": 10, "Ge": 17, "S": 73}, "structure": {"method": "A learned potential's quench, last relaxed in r²SCAN+rVV10 by our DFT code.", "cubic_cell_side_angstrom": 13.502, "positions_angstrom": {"Ag": [[1.15, 3.35, 5.75], [12.01, 4.7, 0.97], [2.14, 5.49, 0.33], [2.49, 3.96, 10.44], [10.88, 1.23, 4.19], [5.45, 1.7, 7.0], [8.96, 13.12, 6.48], [6.93, 11.04, 7.11], [12.22, 1.7, 8.08], [6.63, 10.25, 3.67]], "Ge": [[5.28, 8.45, 13.42], [2.21, 7.34, 7.24], [13.39, 4.9, 8.28], [12.35, 7.28, 13.0], [3.42, 9.93, 1.74], [3.87, 2.27, 3.61], [7.48, 9.22, 10.9], [9.92, 9.83, 4.99], [4.56, 6.53, 5.66], [1.91, 12.13, 10.56], [9.88, 9.18, 8.61], [7.57, 6.95, 4.26], [12.79, 9.61, 6.85], [0.79, 2.76, 1.68], [0.06, 12.86, 5.67], [8.85, 2.5, 8.86], [1.83, 11.5, 3.68]], "S": [[0.62, 4.78, 2.4], [8.19, 5.14, 3.07], [1.11, 2.73, 12.89], [2.4, 6.09, 5.39], [5.37, 8.59, 11.18], [9.32, 2.55, 1.36], [8.67, 9.13, 6.74], [11.28, 2.27, 0.46], [12.5, 11.77, 7.35], [4.41, 7.78, 7.51], [11.43, 3.6, 10.89], [13.23, 7.91, 1.54], [10.12, 12.38, 12.91], [9.18, 5.38, 12.97], [8.7, 8.74, 3.4], [0.45, 9.78, 12.09], [9.17, 3.0, 5.46], [12.46, 1.39, 1.9], [8.19, 11.74, 13.02], [13.14, 9.92, 1.42], [11.06, 10.17, 1.69], [10.4, 6.64, 0.6], [2.31, 12.64, 5.55], [0.01, 5.67, 12.21], [2.69, 9.42, 3.77], [0.89, 3.03, 8.84], [10.73, 12.13, 1.39], [4.02, 11.99, 11.43], [7.66, 3.48, 10.51], [6.06, 4.88, 5.97], [5.59, 10.25, 1.22], [9.8, 4.51, 4.18], [6.2, 4.46, 9.39], [5.5, 11.74, 5.25], [7.51, 6.31, 6.4], [8.36, 9.68, 12.9], [9.58, 11.24, 9.52], [4.25, 13.04, 8.51], [11.87, 8.77, 5.0], [11.4, 5.09, 9.52], [2.22, 13.43, 8.75], [4.66, 3.1, 12.77], [10.73, 1.8, 10.0], [13.14, 11.82, 3.77], [1.31, 6.54, 9.09], [7.51, 11.14, 9.65], [3.95, 4.94, 12.14], [11.98, 9.21, 11.9], [2.03, 0.94, 12.67], [6.38, 6.67, 0.68], [8.97, 1.09, 2.64], [4.68, 3.24, 8.97], [6.29, 0.17, 4.93], [11.95, 8.47, 8.58], [12.81, 1.41, 5.74], [5.71, 3.41, 0.99], [7.51, 6.36, 12.42], [8.75, 7.72, 9.85], [1.49, 9.42, 6.8], [12.9, 5.17, 6.21], [3.61, 2.79, 5.69], [9.78, 11.95, 4.59], [2.56, 11.96, 1.6], [3.09, 8.22, 0.31], [2.06, 1.29, 2.73], [5.54, 0.79, 3.14], [4.41, 4.13, 2.44], [7.68, 0.84, 8.07], [0.53, 13.1, 12.03], [9.81, 3.84, 7.32], [5.45, 7.58, 3.86], [1.3, 10.0, 10.2], [4.9, 0.04, 10.39]]}}, "density": {"method": "The volume that VASP's r²SCAN+rVV10 gave after the learned potential's quench.", "known_error": "It was about 4% under the measured density in 32 chalcogenide glasses and films.", "g_per_cm3": 3.14}, "thermal_conductivity": {"method": "Calculated by the harmonic theory of Allen and Feldman, in r²SCAN+rVV10 without spin, by our plane-wave PAW DFT code. That relaxed the cell's atoms again at its volume, to 0.003 eV/Å, and found its force constants by perturbation theory, at 420 eV and Γ. They were interpolated to 4×4×4 wavevectors. The long-ranged forces of the Born charges are left out in this cell, where the filled and empty levels at that k-point, which may be a defect's, lie within 0.5 eV, and the levels there are smeared by 0.05 eV. A mode's diffusivity sums its couplings to the others by the heat flux, and we gave that sum's delta function a Gaussian's standard deviation of 0.59 meV, which is four spacings of the lower half of the modes. The modes have Bose–Einstein statistics, and the structure is frozen at every temperature. Anharmonicity, the long free paths of sound waves, any electrons' heat and a film's interfaces are left out.", "known_error": "It usually reads low, and it failed its check on changes. For about 35 chalcogenide glasses and films at room temperature, it gave a median of about 0.75 of the measured value, and 0.6 to 1.15 for eight in ten. Most bulk selenides read about 0.7, as did Ge₂Sb₂Te₅, the best-measured film, while one laboratory's films and two Te-rich glasses mostly read high. It followed the changes among bulk Ge–Ga–Se glasses, but among like tellurides it did worse than assuming none. Other temperatures are unchecked, and many such glasses soften or crystallise below 600 K.", "at_300_k_w_per_m_k": 0.192, "along_x_y_and_z_at_300_k_w_per_m_k": [0.226, 0.17, 0.178], "by_temperature_w_per_m_k": {"100 K": 0.164, "150 K": 0.179, "200 K": 0.186, "250 K": 0.189, "300 K": 0.192, "400 K": 0.194, "500 K": 0.195, "600 K": 0.196}}, "run_times": ["r²SCAN+rVV10 relaxation, perturbation theory and Allen–Feldman sums in our DFT code (100 atoms): 738 s on 16 vCPUs (AMD EPYC)."]}